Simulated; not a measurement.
{"material": "amorphous Ga₀.₉Lu₀.₁O₁.₅ on 4H-SiC", "family": "amorphous insulators on GaN and silicon carbide", "design": {"channel": "4H-SiC", "host": "Ga", "guest": "Lu", "share": 0.1, "nitrogen": 0}, "what": "one cell of amorphous Ga₀.₉Lu₀.₁O₁.₅", "formula": "Ga43Lu5O72", "method": "Quenched from the melt with the learned potential PET-MAD, which also gave the vibrations, and relaxed with its cell in r²SCAN (our DFT code). The gap with vibrations is from one snapshot, so its difference from the gap at rest is noisy. A gap is at Γ. It passes over one filled level for every 20 anions, and up to as many empty ones that are spread over fewer than ten atoms. The optical permittivity is from r²SCAN in VASP.", "check_against_measurements": {"summary": "Barriers for holes were compared with 18 photoemission values from three groups, mostly of simple oxides on GaN. A change of insulator within one group's values was 0.63 eV off, against 1.03 eV for predicting no change, but among the metal oxides alone it was hardly better than predicting no change. Barriers for electrons failed the same check (1.6 eV off, no better than no change), and oxynitrides, the interface's own dipole and the other properties are unchecked.", "properties": {"barrier for holes": {"bar": "missed, with an error in a change of 0.63 eV, where 0.5 was allowed and predicting no change gives 1.03", "least_change_taken_as_resolved": "0.65 eV"}}, "failed": {"barrier for electrons": "an error in a change of 1.63 eV, against a bar of 0.50 and 1.60 for predicting no change"}}, "known_limit": "Against 12 measured cases on GaN and SiC, ten of this method's conduction edges were within about 0.8 eV, as often high as low. MgO's was about 3 eV too low, and that of an oxide of Al and Ti 1.5 eV too high. So a change in the barrier for electrons between insulators was no better than predicting none.", "caveats": ["By our own rule, a cell is partly crystallised if its cations' strongest Bragg peak is over half a perfect crystal's. Glassy ones have 0.15 to 0.4 of it, and some lie between.", "The hybrid's gaps of these glasses can miss those of real films by about 2 eV either way. Silica's is 9.9 eV against a measured 8.9 (Afanas'ev and Stesmans, 2000), and MgO's barriers on GaN are 2.3 eV for holes and 0.1 for electrons, against a measured 1.2 and 2.8 (Supardan and colleagues, 2019)."], "quench_ps": 14.4, "partly_crystallised": false, "density_g_cm3": 5.709, "optical_permittivity_zz": 3.566, "gap_ev": {"r2scan": 2.562, "hse06": 3.724, "dielectric_dependent_pbe0": 4.764, "dielectric_dependent_pbe0_with_vibrations": 4.6}, "cations": {"Ga": {"anions_around": 4.488, "median_bond_angstrom": 1.893}, "Lu": {"anions_around": 6.8, "median_bond_angstrom": 2.258}}, "largest_force_left_ev_angstrom": 0.044, "structure_from_learned_potential": {"lattice_angstrom": [[11.364, 0.0, 0.0], [0.0, 11.364, 0.0], [0.0, 0.0, 11.364]], "sites_fractional": [["O", 0.6394, 0.8833, 0.3115], ["Ga", 0.1855, 0.4851, 0.6679], ["O", 0.7446, 0.3399, 0.8235], ["O", 0.9766, 0.9463, 0.6885], ["Ga", 0.1712, 0.3252, 0.1025], ["O", 0.7903, 0.4328, 0.0872], ["Ga", 0.8985, 0.7217, 0.1445], ["Lu", 0.0267, 0.6364, 0.4594], ["O", 0.54, 0.2337, 0.9478], ["Ga", 0.9631, 0.1012, 0.664], ["O", 0.7455, 0.9148, 0.6108], ["O", 0.4343, 0.6851, 0.9229], ["O", 0.1631, 0.7275, 0.3643], ["Lu", 0.1007, 0.9045, 0.3584], ["O", 0.0405, 0.8052, 0.1837], ["O", 0.1918, 0.3917, 0.5245], ["O", 0.3219, 0.7413, 0.153], ["O", 0.0957, 0.416, 0.9359], ["Ga", 0.6752, 0.728, 0.3616], ["Ga", 0.0673, 0.2867, 0.5229], ["O", 0.5496, 0.987, 0.5392], ["O", 0.8879, 0.5013, 0.8783], ["O", 0.4525, 0.7526, 0.5846], ["O", 0.2957, 0.543, 0.7799], ["O", 0.3627, 0.4027, 0.9416], ["Ga", 0.7622, 0.499, 0.2346], ["Ga", 0.4899, 0.5018, 0.3064], ["O", 0.5227, 0.6686, 0.3368], ["Ga", 0.6876, 0.6059, 0.6575], ["Ga", 0.492, 0.3775, 0.0425], ["O", 0.1111, 0.4911, 0.3334], ["Ga", 0.6891, 0.0753, 0.5859], ["O", 0.1011, 0.1407, 0.5831], ["Ga", 0.4555, 0.7775, 0.2315], ["Ga", 0.0618, 0.8065, 0.9426], ["O", 0.5552, 0.791, 0.1067], ["O", 0.9676, 0.2259, 0.7801], ["Ga", 0.8862, 0.1357, 0.3744], ["O", 0.0086, 0.3348, 0.1335], ["Ga", 0.9981, 0.3862, 0.2857], ["O", 0.9176, 0.7371, 0.9726], ["O", 0.1704, 0.1992, 0.9863], ["O", 0.7632, 0.4717, 0.6272], ["Ga", 0.5493, 0.6354, 0.0305], ["O", 0.9394, 0.0108, 0.2993], ["Ga", 0.2592, 0.1223, 0.2597], ["O", 0.8269, 0.8736, 0.1431], ["Ga", 0.9574, 0.4605, 0.031], ["O", 0.3091, 0.8095, 0.7689], ["Ga", 0.5167, 0.9693, 0.3831], ["Ga", 0.4805, 0.2344, 0.4676], ["O", 0.2337, 0.2836, 0.2537], ["O", 0.1741, 0.676, 0.9859], ["O", 0.8459, 0.1145, 0.5366], ["O", 0.2129, 0.3202, 0.7426], ["Ga", 0.8935, 0.8481, 0.5881], ["Ga", 0.8837, 0.3815, 0.728], ["O", 0.9818, 0.5784, 0.1406], ["O", 0.2299, 0.4765, 0.1076], ["O", 0.4248, 0.3705, 0.4005], ["O", 0.2033, 0.8883, 0.5543], ["O", 0.1335, 0.0325, 0.1904], ["Ga", 0.6725, 0.9059, 0.1276], ["Ga", 0.2611, 0.4119, 0.3702], ["O", 0.6447, 0.4531, 0.3388], ["O", 0.5107, 0.2699, 0.1618], ["O", 0.6831, 0.7073, 0.5242], ["Ga", 0.1852, 0.041, 0.0382], ["Lu", 0.7575, 0.3602, 0.4742], ["O", 0.3391, 0.0859, 0.1176], ["Ga", 0.4455, 0.7162, 0.7483], ["Ga", 0.6114, 0.9679, 0.8399], ["Ga", 0.6219, 0.1841, 0.24], ["O", 0.7573, 0.2192, 0.3175], ["O", 0.5661, 0.8356, 0.7594], ["O", 0.7093, 0.9058, 0.9492], ["O", 0.3315, 0.5575, 0.3356], ["O", 0.7813, 0.6866, 0.7684], ["O", 0.9331, 0.6884, 0.6108], ["O", 0.4772, 0.317, 0.7301], ["Ga", 0.3403, 0.2301, 0.7064], ["Ga", 0.6133, 0.2488, 0.8051], ["O", 0.8739, 0.4641, 0.3518], ["Ga", 0.1046, 0.2728, 0.8535], ["Ga", 0.7692, 0.7614, 0.9104], ["O", 0.5354, 0.579, 0.7204], ["O", 0.6273, 0.2287, 0.5386], ["O", 0.0086, 0.2483, 0.3738], ["Ga", 0.5976, 0.8374, 0.5957], ["O", 0.0347, 0.9635, 0.9929], ["O", 0.5712, 0.4723, 0.9276], ["O", 0.189, 0.6402, 0.5837], ["O", 0.3939, 0.8718, 0.3478], ["O", 0.0665, 0.7455, 0.7908], ["O", 0.2509, 0.9126, 0.9573], ["O", 0.9574, 0.8168, 0.4405], ["O", 0.653, 0.0986, 0.7501], ["Ga", 0.7337, 0.4746, 0.9345], ["Ga", 0.2401, 0.0518, 0.5596], ["Ga", 0.2342, 0.512, 0.9428], ["Ga", 0.3417, 0.9589, 0.8275], ["O", 0.613, 0.0577, 0.1311], ["O", 0.2333, 0.0474, 0.3961], ["O", 0.9214, 0.3294, 0.5749], ["O", 0.4709, 0.0066, 0.9135], ["O", 0.3555, 0.1789, 0.5536], ["O", 0.5071, 0.5186, 0.1396], ["O", 0.7055, 0.6383, 0.9947], ["Ga", 0.972, 0.9568, 0.148], ["Ga", 0.4815, 0.1191, 0.0468], ["O", 0.2855, 0.0749, 0.7356], ["O", 0.5043, 0.1252, 0.3436], ["Ga", 0.1733, 0.7824, 0.6743], ["Ga", 0.4485, 0.4632, 0.8075], ["Ga", 0.947, 0.6284, 0.7614], ["Ga", 0.3124, 0.7638, 0.995], ["Lu", 0.3311, 0.7139, 0.4524], ["Lu", 0.1671, 0.6318, 0.1973], ["O", 0.0262, 0.4906, 0.7072], ["O", 0.7749, 0.6634, 0.25]]}, "structure_after_r2scan": {"lattice_angstrom": [[11.338, -0.085, 0.01], [-0.085, 11.166, -0.14], [0.01, -0.14, 11.547]], "sites_fractional": [["O", 0.6484, 0.8895, 0.3125], ["Ga", 0.1859, 0.4861, 0.6673], ["O", 0.7452, 0.3414, 0.8224], ["O", 0.9802, 0.9419, 0.6843], ["Ga", 0.1739, 0.3222, 0.1047], ["O", 0.7914, 0.4309, 0.0853], ["Ga", 0.8991, 0.7217, 0.1424], ["Lu", 0.02, 0.6297, 0.4581], ["O", 0.5415, 0.2367, 0.9503], ["Ga", 0.9637, 0.0983, 0.6604], ["O", 0.742, 0.9128, 0.6217], ["O", 0.4356, 0.6885, 0.9237], ["O", 0.1544, 0.7255, 0.3654], ["Lu", 0.0898, 0.9035, 0.3587], ["O", 0.0403, 0.8081, 0.1864], ["O", 0.1912, 0.3922, 0.5231], ["O", 0.321, 0.7443, 0.1556], ["O", 0.0946, 0.4166, 0.9343], ["Ga", 0.6829, 0.7338, 0.3632], ["Ga", 0.0655, 0.2852, 0.5199], ["O", 0.551, 0.9846, 0.5366], ["O", 0.8903, 0.5032, 0.8808], ["O", 0.4487, 0.7431, 0.584], ["O", 0.3001, 0.5455, 0.7767], ["O", 0.3638, 0.4067, 0.9394], ["Ga", 0.7653, 0.4978, 0.2332], ["Ga", 0.4921, 0.5024, 0.3052], ["O", 0.5321, 0.669, 0.3349], ["Ga", 0.6891, 0.609, 0.6603], ["Ga", 0.4913, 0.3804, 0.0418], ["O", 0.1122, 0.4875, 0.3317], ["Ga", 0.688, 0.0745, 0.589], ["O", 0.1, 0.138, 0.5777], ["Ga", 0.4571, 0.7714, 0.2342], ["Ga", 0.0687, 0.8054, 0.942], ["O", 0.5541, 0.7936, 0.1098], ["O", 0.968, 0.2235, 0.7772], ["Ga", 0.8802, 0.1314, 0.3766], ["O", 0.0102, 0.3314, 0.1318], ["Ga", 0.998, 0.3795, 0.2839], ["O", 0.9237, 0.7362, 0.9741], ["O", 0.1738, 0.2001, 0.9824], ["O", 0.7641, 0.4727, 0.629], ["Ga", 0.5519, 0.6376, 0.0284], ["O", 0.9342, 0.0068, 0.2982], ["Ga", 0.2605, 0.1207, 0.2596], ["O", 0.8273, 0.8751, 0.1351], ["Ga", 0.9592, 0.4577, 0.0303], ["O", 0.3055, 0.8104, 0.7632], ["Ga", 0.5224, 0.9713, 0.3818], ["Ga", 0.4802, 0.237, 0.4705], ["O", 0.2355, 0.2842, 0.2539], ["O", 0.1776, 0.6752, 0.9865], ["O", 0.8447, 0.1055, 0.5352], ["O", 0.212, 0.3204, 0.7405], ["Ga", 0.8866, 0.8426, 0.5907], ["Ga", 0.8843, 0.379, 0.7269], ["O", 0.9829, 0.5776, 0.1408], ["O", 0.2312, 0.476, 0.1059], ["O", 0.4254, 0.374, 0.4047], ["O", 0.2039, 0.8855, 0.5511], ["O", 0.1285, 0.0421, 0.1869], ["Ga", 0.6734, 0.9097, 0.127], ["Ga", 0.2615, 0.4136, 0.3715], ["O", 0.6457, 0.4469, 0.3319], ["O", 0.5079, 0.2733, 0.1611], ["O", 0.6832, 0.7057, 0.5243], ["Ga", 0.1858, 0.043, 0.0376], ["Lu", 0.7557, 0.3641, 0.4738], ["O", 0.339, 0.085, 0.1175], ["Ga", 0.4377, 0.7117, 0.7464], ["Ga", 0.6113, 0.9671, 0.8392], ["Ga", 0.6181, 0.1912, 0.2416], ["O", 0.756, 0.2181, 0.3197], ["O", 0.5568, 0.8373, 0.756], ["O", 0.7073, 0.9089, 0.9486], ["O", 0.3329, 0.5611, 0.3346], ["O", 0.7831, 0.6893, 0.7732], ["O", 0.9317, 0.6832, 0.6125], ["O", 0.4781, 0.3156, 0.7332], ["Ga", 0.3398, 0.2285, 0.708], ["Ga", 0.6118, 0.2496, 0.808], ["O", 0.8762, 0.4643, 0.3508], ["Ga", 0.1058, 0.2719, 0.8516], ["Ga", 0.7761, 0.7654, 0.9155], ["O", 0.5382, 0.5793, 0.7233], ["O", 0.6279, 0.2297, 0.539], ["O", 0.0064, 0.2442, 0.373], ["Ga", 0.5917, 0.8344, 0.5961], ["O", 0.0363, 0.9634, 0.9934], ["O", 0.5735, 0.4774, 0.9291], ["O", 0.1843, 0.6394, 0.583], ["O", 0.3987, 0.8699, 0.3502], ["O", 0.0674, 0.7449, 0.7917], ["O", 0.251, 0.9107, 0.9566], ["O", 0.9472, 0.812, 0.4424], ["O", 0.6502, 0.0991, 0.7501], ["Ga", 0.7368, 0.4773, 0.936], ["Ga", 0.2403, 0.051, 0.5541], ["Ga", 0.2345, 0.5125, 0.9436], ["Ga", 0.3415, 0.959, 0.8271], ["O", 0.6127, 0.0616, 0.1325], ["O", 0.2313, 0.045, 0.3922], ["O", 0.9188, 0.3261, 0.573], ["O", 0.4707, 0.0077, 0.9139], ["O", 0.3568, 0.1776, 0.5558], ["O", 0.5066, 0.5228, 0.1392], ["O", 0.7108, 0.6434, 0.0007], ["Ga", 0.9739, 0.9602, 0.1466], ["Ga", 0.4823, 0.12, 0.0476], ["O", 0.2842, 0.0734, 0.7365], ["O", 0.5022, 0.1283, 0.3439], ["Ga", 0.1676, 0.7851, 0.6727], ["Ga", 0.4505, 0.465, 0.8091], ["Ga", 0.9466, 0.6273, 0.7622], ["Ga", 0.3171, 0.7664, 0.001], ["Lu", 0.3227, 0.7205, 0.4541], ["Lu", 0.1662, 0.6316, 0.1985], ["O", 0.0267, 0.4876, 0.7091], ["O", 0.7807, 0.6645, 0.2524]]}, "run_times": ["r²SCAN and HSE06 on the channel's crystal in our DFT code (8 atoms): 8 s on 16 vCPUs (Intel Xeon).", "melt, quench and vibrations of the glass with PET-MAD, 6 runs (120 atoms): 2,137 to 2,236 s each on 4 vCPUs (AMD EPYC).", "r²SCAN relaxation of the glass in our DFT code, 6 runs (120 atoms): 237 to 424 s each on 16 vCPUs (AMD EPYC, Intel Xeon).", "levels of the glass in our DFT code, once with HSE06 and twice with dielectric-dependent PBE0, 6 runs (120 atoms): 476 to 861 s each on 16 vCPUs (AMD EPYC, Intel Xeon).", "melt and quench of the insulator on the channel with PET-MAD, 10 runs (290 atoms): 1,416 to 2,298 s each on 16 vCPUs (AMD EPYC).", "r²SCAN relaxation of the stack in our DFT code, 10 runs (386 atoms): 205 to 427 s each on 16 vCPUs (Intel Xeon)."]}